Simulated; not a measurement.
{"step": "Ni(Me-amd)2* + H* → Ni(Me-amd)* + HMe-amd*", "abbreviations": {"HMe-amd": "N,N'-dimethylacetamidine, C4H10N2", "Me-amd": "N,N'-dimethylacetamidinate, C4H9N2"}, "face": "NiSi(010)", "about": "Part of a network of reactions for the thermal atomic layer deposition of NiSi on itself. The slab was cut from the crystal at rev-vdW-DF2's lattice (a = 5.156, b = 3.364, c = 5.600 Å), and is 6.7 Å thick, with its lowest 40% of atoms held and Ni and Si outermost. In rev-vdW-DF2 its surface energy is 16% above that of the lowest face that was tried, (111), at chemical potentials midway between those of the film's equilibria with its two neighbouring solids. In rev-vdW-DF2's tests of this slab with Cl, CO and an adatom, a finer k-mesh than the energies' moved an energy of adsorption by up to 0.01 eV (0.9%), a wider cell (where the site was the same) by 0.05 eV (3.9%), and more held layers by 0.03 eV (2.3%), where the percentages are of those energies' mean size. Large adsorbates in the wide cell also shift the top atoms sideways, by up to 0.5 Å, which those tests don't cover. ", "method": "Plane-wave PAW DFT in our DFT code. rev-vdW-DF2 made the structures and vibrations, from starts that learned potentials proposed, and r²SCAN+rVV10, optB88-vdW and RPBE are single points on those structures. optB88-vdW is close kin to rev-vdW-DF2, so their agreement shows little, and RPBE has no dispersion, so it binds large fragments too weakly. A star marks what is adsorbed. Each fragment is alone in its cell on a clean face, where a film that grows is crowded and rough. Energies are electronic, with no zero-point energy unless they say so. The slab is Ni60Si60, with its lowest 48 atoms held, in a cell of 1.73 nm² by 25 Å, with a dipole correction. Its k-mesh is 2×2 shifted for structures and 3×3 shifted for energies, which are extrapolated from a Gaussian smearing of 0.2 eV. Each energy had a search for lower electronic states. rev-vdW-DF2's also tested for a magnet, and the other methods have spin only where it found one. Wavenumbers are with the slab held still, so by the reduced mass the stretch of a bond to one of its atoms is too low, by up to about half where that atom is much the lighter. Reactants and products are each at their lowest found, and apart, from runs that aren't among those timed here. For a metal complex that any cycle doses, a whole silane, H2, O2, O3 and N2O, that is only among the forms in which it lands from the gas. Atoms count as bonded within 1.22 times the sum of their covalent radii plus 0.1 Å, and hollows of different stacking aren't told apart.", "search": "The learned potential PET-MAD began 64 scans, and refined the lowest. Another learned potential climbed from 32 copies of the lowest tops. DFT tried 2 of the lowest paths, and a lower one may exist. Moves between sites and conformers are taken to be faster than the step. One calculator jumped between all these structures, which is the likely cause of any warning on its trajectory's energy.", "known_errors": ["Against 15 barriers of small molecules on Ru, Rh, Ir and NiAl, derived from measurements (three are those of functionals that match molecular beams, one of them RPBE), the mean absolute error was 0.41 eV (46% of the mean size) in rev-vdW-DF2, 0.50 (55%) in r²SCAN+rVV10, 0.35 (39%) in optB88-vdW and 0.16 (18%) in RPBE. On average rev-vdW-DF2 put the 7 from the gas 0.56 eV (77%) too low, the 5 splittings on the surface 0.29 eV (31%) too low and the 3 recombinations 0.28 eV (22%) too high. In rev-vdW-DF2, 29 differences between them of over 0.2 eV (0.87 on average) were 58% off, and 86% had the right sign. So rev-vdW-DF2 missed our pass mark (0.2 eV and 25%, with differences under 50% off and 85% right in sign). RPBE met it. Trends between faces are barely tested. No measured case had a halogen, a precursor or a large ligand, or was on Mo or a silicide.", "In all 26 whole reactions that were checked against tabulated enthalpies (of metal halides, carbonyls and RuO₄), all four methods put the way from the gaseous precursor to the film too far uphill, by a mean 1.6 to 1.9 eV a molecule (47% to 57% of the mean size). Their spread doesn't show this error, and how it's shared among the steps is unknown.", "A random 162 steps were searched again on PET-MAD alone, about three times as hard and from another seed. In rev-vdW-DF2 its top was over 0.1 eV lower (about 14% of a typical barrier) in 24, and that much higher in 11. Only 10 of the lower ones were converged saddles that lead to the products, and those were at most 0.5 eV lower.", "As a test of the program alone, VASP made r²SCAN+rVV10 single points on the same structures for 1099 steps of smaller fragments without spin. Its barriers differed from our DFT code's by a mean 0.004 eV (0.6% of their mean size), and by at most 0.03."], "outcome": "On the lowest proposed path DFT couldn't converge this step's saddle, so the barrier is only an estimate, which may be too high or too low. The top is no stationary point: DFT relaxed it with its reacting coordinates held where PET-MAD's path was highest, and with springs on any other bond within the adsorbate that was about to part. ", "reaction_energy_eV": {"rev-vdW-DF2": -0.8, "r²SCAN+rVV10": -0.9, "optB88-vdW": -0.8, "signs": "agree"}, "in_rev-vdW-DF2": {"apart": {"Ni(Me-amd)2*": "Ni to 2 Ni and 3 Si; N to 1 Si (×2); N to 1 Ni", "H*": "H to 1 Si", "Ni(Me-amd)*": "Ni to 4 Ni and 3 Si; N to 1 Si; N to 1 Ni", "HMe-amd*": "N to 1 Si; C to 1 Si; N to 1 Ni"}, "at_the_top": {"bonds_to_the_slab_Å": {"Ni1–Si(s)": [2.23, 2.23, 2.42], "Ni1–Ni(s)": [2.51, 2.54, 2.63], "N6–Si(s)": [1.86], "N12–Ni(s)": [2.01], "N21–Si(s)": [1.86], "N27–Ni(s)": [2.0], "H32–Ni(s)": [1.63, 1.79]}, "own_bonds_Å": {"C2–N6": 1.46, "N6–C7": 1.35, "C7–C8": 1.5, "C7–N12": 1.33, "N12–C13": 1.47, "Ni1–N21": 2.14, "C17–N21": 1.48, "N21–C22": 1.41, "C22–C23": 1.5, "C22–N27": 1.3, "N27–C28": 1.47}, "bader_charge_e": -1.44, "bader_charges_e": {"Ni1": -0.16, "C2": 0.32, "N6": -1.38, "C7": 0.99, "C8": 0.02, "N12": -1.08, "C13": 0.33, "C17": 0.31, "N21": -1.35, "C22": 0.96, "C23": 0.02, "N27": -1.1, "C28": 0.31}, "work_function_eV": {"clean": 5.02, "with_it": 3.36}, "d_band_centre_of_the_bonded_atoms_when_clean_eV": -1.97, "largest_move_of_a_slab_atom_Å": 0.77}}, "notes": ["Whatever has over nine atoms other than H is in a wider cell than the rest. Each energy is taken against its own cell's clean slab."], "doubts": ["Some of these results are doubtful; see the notes after them."], "notes_on_the_results": {"doubts": ["Ni(Me-amd)2* moves distant atoms of the slab by up to 0.48 Å, so its energy may include a change of the face itself.", "The top moves distant atoms of the slab by up to 0.43 Å, so its energy may include a change of the face itself."]}, "run_times": ["a search for a fragment's poses with the learned potential PET-MAD (151 atoms): 3,992 s on 16 vCPUs (Intel Xeon).", "a search for a step's saddles with the learned potential PET-MAD (152 atoms): 6,930 s on 16 vCPUs (Intel Xeon).", "rev-vdW-DF2 search for a saddle and its ends in our DFT code, with the learned potential PET-MAD choosing the steps (152 atoms): 4,411 s on 16 vCPUs (Intel Xeon).", "rev-vdW-DF2 relaxation of a slab in our DFT code (120 atoms): 128 s on 16 vCPUs (Intel Xeon).", "rev-vdW-DF2 single point on a slab in our DFT code, with a search for lower electronic states, 3 runs (120 to 152 atoms): 95 to 919 s each on 16 vCPUs (Intel Xeon).", "r²SCAN+rVV10 single point on a slab in our DFT code, with a search for lower electronic states, 2 runs (120 to 152 atoms): 283 to 472 s each on 16 vCPUs (AMD EPYC, Intel Xeon).", "optB88-vdW single point on a slab in our DFT code, with a search for lower electronic states, 2 runs (120 to 152 atoms): 113 to 124 s each on 16 vCPUs (AMD EPYC).", "RPBE single point on a slab in our DFT code, with a search for lower electronic states, 2 runs (120 to 152 atoms): 68 to 119 s each on 16 vCPUs (AMD EPYC, Intel Xeon).", "searches for saddles and their ends with a learned potential, and not DFT (152 atoms): 51 s on one shared H100.", "rev-vdW-DF2 force constants of an adsorbate by finite differences in our DFT code, 6 runs (152 atoms): 821 to 2,480 s each on 16 vCPUs (AMD EPYC, Intel Xeon)."]}